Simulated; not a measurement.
{"formula": "BaSc2(SeO3)4", "space_group": "P-1", "property": "surface energy and band edges", "of": {"face": "(0 0 1)", "termination": "half a plane of BaSc, with 2 O at 0.84 Å beneath it as cut"}, "method": {"name": "r²SCAN on a slab, with HSE06 for the band edges that are marked so", "program": "dft", "known_error": "In our tests on ten faces, ionisation energies were on average 0.4 eV off in HSE06 and 0.8 in r²SCAN, and up to 1.1 and 1.7 too low (MgO), and seven faces' affinities 0.3 and 0.4 eV off on average, and up to 0.9 and 1.2; the surface energy is untested."}, "notes": ["The band edges are the crystal's own, and leave out the face's states in the gap.", "The cut leaves half of one plane on each side, and a face that ends in a whole plane can have very different values.", "The cut breaks 10.6 Ba–O (2.73 to 3.09 Å) and 7.9 Sc–O (2.07 to 2.16 Å) bonds per nm², for the two new faces together.", "The slab is bare and stoichiometric. A learned potential (PET-OMat) chose its cut and starting positions, from which r²SCAN relaxed it, with its middle held. A reconstruction may have been missed.", "The remaining notes are on the crystal's structure and ground state.", "The gap in r²SCAN is typically 20 to 30% too narrow, by our tests."], "caution": "Some of these results are doubtful; see the notes after them.", "structure": {"cell": {"a": 5.374, "b": 7.079, "c": 7.975, "alpha": 85.67, "beta": 89.52, "gamma": 85}, "sites": [["Ba", "1a", 0, 0, 0], ["Sc", "1b", 0, 0, 0.5], ["Sc", "1e", 0.5, 0.5, 0], ["Se", "2i", 0.0063, 0.5479, 0.735], ["Se", "2i", 0.4766, 0.1992, 0.687], ["O", "2i", 0.0231, 0.7119, 0.5721], ["O", "2i", 0.16, 0.6424, 0.8936], ["O", "2i", 0.2459, 0.9359, 0.2999], ["O", "2i", 0.2744, 0.03, 0.6782], ["O", "2i", 0.2976, 0.4155, 0.2095], ["O", "2i", 0.4368, 0.241, 0.895]], "relaxed_in": "r²SCAN", "starting_structure": "a calculated one from the Open Quantum Materials Database", "slab": {"atoms": 114, "thickness_A": 23.9, "surface_cell": {"a": 8.51, "b": 9.25, "gamma": 105.6}}}, "values": {"surface_energy_J_per_m2": 0.69, "ionisation_energy_eV": 5.86, "electron_affinity_eV": 1.33, "ionisation_energy_hse06_eV": 6.49, "electron_affinity_hse06_eV": 0.85, "gap_at_face_eV": 4.27, "filled_surface_states_above_valence_top_eV": 0.12, "empty_surface_states_below_conduction_bottom_eV": 0.14, "tensile_surface_stress_averaged_over_directions_N_per_m": 0.7, "outer_atoms_move_out_from_slab_middle_A": {"Ba": -0.57, "Sc": -1.32}}, "ground_state": {"method": "r²SCAN", "program": "dft", "energy_above_hull_meV_per_atom": 0, "magnetic_order": "none"}, "notes_on_the_results": {"notes": ["Relaxing moves O atoms by up to 2.5 Å, so the values are of a face that has rearranged, and may no longer end as it was cut.", "The lowest of the face's empty states lies only 1.47 eV under the vacuum level, and so may reach well outside the face."]}, "run_times": {"this_property": ["The learned potential PET-OMat, first guess at the structure, which DFT may not use (19 atoms): 14 s on 4 vCPUs (AMD EPYC).", "The learned potential PET-OMat, screening and relaxations of candidate slabs, 3 runs (at most 128 atoms): from 4.4 min (1 face) to 19 min (14 faces) on 16 vCPUs (AMD EPYC), summing to 30 min.", "r²SCAN relaxation in a fixed cell, 4 runs (cell with vacuum): from 55 s (76 atoms, 4 k-points, 7 steps) to 2.8 min (114 atoms, 4 k-points, 9 steps) on 16 vCPUs (AMD EPYC), summing to 6.4 min.", "r²SCAN single point, 8 runs: from 11 s (38 atoms, 20 k-points) to 70 s (76 atoms, 9 k-points, cell with vacuum) on 16 vCPUs (AMD EPYC), summing to 4.8 min.", "r²SCAN single point with band energies (114 atoms, 9 k-points, bands at 17 k-points, cell with vacuum): 2.4 min on 16 vCPUs (AMD EPYC).", "r²SCAN single point with band energies, 2 runs (19 atoms, 24 k-points, bands at 1 k-point): 16 s each on 4 vCPUs (AMD EPYC).", "HSE06 single point with band energies (19 atoms, 24 k-points, bands at 5 k-points): 32 s on 16 vCPUs (AMD EPYC).", "HSE06 single point (76 atoms, 4 k-points, cell with vacuum): 41 min on 32 vCPUs (AMD EPYC).", "Together these used 34 vCPU-hours.", "These runs were for 3 cuts of its faces together."]}}